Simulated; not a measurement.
{"formula": "Fe2NiIr", "space_group": "Cmmm", "property": "optical response and colour of a metal", "method": {"name": "r²SCAN", "program": "dft", "known_error": "In our tests on 21 metals, its reflectance near 633 nm missed the measured one by 4 percentage points in the median, but by 19 to 28 in copper, TiN and AuAl₂, and in an earlier test by 38 in VN."}, "notes": ["The spectrum is that of independent particles, without local fields or spin–orbit coupling. The free electrons' damping isn't calculated, but taken as 0.1 eV. The transitions between bands are smeared by 0.1 eV, and their lifetimes, which would smooth peaks and dips, are left out.", "A reflectance is a flat surface's at normal incidence, and the colour is that of its mirror reflection in daylight. They and ε are means over polarisations. The film is free-standing and has that mean ε, and the sunlight is AM1.5G. The sphere is far smaller than the wavelength, and a value for a range is a mean over photon energy. The dip is the lowest clear local minimum from 390 to 750 nm, and its place is only rough.", "These are the figures of the magnetic order that is given, and can change much with that order. The plasma energy and colour can be far off if the moments are false.", "The lowest plasmon is taken as the first energy at which ε₁ rises through zero with an ε₂ under 2, or under 5 if that zero is sharp. The strongest peak of energy loss can lie far higher. Over 8 eV ε₁ often grazes zero, so the plasmon can be many eV wide, and another zero could have counted. Its energy hasn't been tested against measurement.", "The remaining notes are on the crystal's structure and ground state.", "r²SCAN puts the magnetic metals Cr, Fe and Co too low in energy beside many of their compounds, so one that has been made can seem unstable, most of all where that element is among its competing phases.", "r²SCAN can give a metal moments that are too large, or that the real one lacks, and can choose the wrong order."], "structure": {"cell": {"a": 5.323, "b": 6.797, "c": 2.75}, "sites": [["Fe", "4e", 0.25, 0.25, 0], ["Ni", "2c", 0.5, 0, 0.5], ["Ir", "2d", 0, 0, 0.5]], "relaxed_in": "r²SCAN", "starting_structure": "a calculated one from the Alexandria database"}, "values": {"unscreened_plasma_energy_of_free_electrons_eV": 3.73, "least_unscreened_plasma_energy_over_polarisations_eV": 2.78, "polarisation_of_plasmon_and_onset": "along b", "lowest_plasmon_eV": 22.66, "interband_onset_eV": null, "reflectance_percent": {"450 nm": 63, "550 nm": 66, "633 nm": 64, "650 nm": 63}, "permittivity_at_633_nm": {"ε1": 0.0, "ε2": 39}, "dip_in_reflectance": {"wavelength_nm": 690, "reflectance_percent": 63}, "interband_ε2": {"0.5 eV": 79, "0.75 eV": 63, "1 eV": 49, "1.25 eV": 44, "1.5 eV": 41, "2 eV": 39, "3 eV": 22, "5 eV": 6.2}, "plasmonic_quality_−ε1/ε2_at_633_nm": 0.0, "colour_CIELAB": {"L*": 85, "a*": -2, "b*": 1, "C*": 3}, "sunlight_absorbed_by_an_opaque_piece_percent": 35, "daylight_through_a_10_nm_film_percent": 11, "width_of_hyperbolic_range_eV": 0.0, "absorption_of_a_small_sphere_in_water_um2_per_um3": {"400 to 700 nm": 9.1, "700 to 1350 nm": 3.2}, "mean_interband_ε2_from_800_to_2500_nm": 53}, "ground_state": {"method": "r²SCAN", "program": "dft", "energy_above_hull_meV_per_atom": 68, "magnetic_order": "antiferromagnetic"}, "notes_on_the_results": {"notes": ["The free electrons' plasma energy is 3.73 eV (4.0 along a, 4.3 along b and 2.8 along c). The plasmon is given for light polarised along b, where the crystal conducts best. That polarisation's ε₁ first rises through zero at 0.73 eV, but with an ε₂ of 56 that is too damped to count as a plasmon. The lowest zero that is sharp, or has little loss, is the plasmon at 22.66 eV.", "For light polarised along b, the ε₂ of the transitions between bands is already over 1 at 0.3 eV, the lowest energy that is looked at, so no onset is given. A clear window, in which it stays under 1 just above the plasmon, is looked for only where the plasmon lies under 5 eV.", "At 633 nm, by axis, ε is 2.1 + 31i along a, −5.6 + 44i along b and 3.5 + 42i along c. Depending on the polarisation, it reflects 60% along a, 68% along b and 64% along c, a contrast of 8 points.", "The absorption of a small sphere of it in water has no strong, clear peak between 0.5 and 5 eV, but rises to 86 μm² per μm³ by 5 eV. The sphere's plasmon needs ε₁ near −3.5 and a small ε₂.", "From 0.31 eV to 1.79 eV, ε₁ is negative for one polarisation and positive for another, and that is the widest of several such stretches. But to count as hyperbolic it has to be larger in size than ε₂ in both, and no such range is 0.05 eV wide. Within that stretch it comes nearest at 0.48 eV, where ε is −31 + 122i along a, −53 + 87i along b and 37 + 70i along c."]}, "run_times": {"this_property": ["r²SCAN single point with independent-particle optics (8 atoms, 2,028 k-points, 1,014-point k-mesh for the optics, 142 bands, k·p interpolation between the k-points, spin-polarised): 2.7 min on 16 vCPUs (AMD EPYC)."]}}